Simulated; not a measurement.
{"formula": "Tl2TeCl6", "space_group": "Fm-3m", "property": "Seebeck coefficient against doping and temperature", "of": {"carriers": "holes"}, "method": {"name": "Boltzmann equation at a constant relaxation time, on r²SCAN's bands with spin–orbit coupling and without rVV10", "program": "The DFT code and BoltzTraP2 26.3.1", "known_error": "In our only tests with gaps over 1 eV in r²SCAN, on three oxides and TiCoSb, whose gaps reach 2.2 eV, it fell short of all 14 measured coefficients, typically by a third."}, "notes": ["BoltzTraP2 interpolated the bands from 72 k-points that symmetry leaves distinct, and misses further points near the edges by about 1 meV.", "Each mass is that of one parabolic band with as many holes and the same conductivity or Seebeck coefficient.", "While one sign of carrier conducts, the coefficient depends on how the relaxation time changes with energy, and not on its length. The second set of values has scattering in proportion to the density of states, which in doped crystals missed measurements by more, nearly always falling short, and sometimes had the wrong sign.", "Doping only moves the Fermi level in the static crystal's bands, which is crude at 10²¹ per cm³. Phonon drag and polarons are left out, and whether the crystal can be so doped or so heated isn't calculated.", "The remaining notes are on the crystal's structure and ground state.", "Without spin–orbit coupling, the gap in r²SCAN+rVV10 of a halide of Tl or Pb is typically about 10% too narrow."], "caution": "Some of these results are doubtful; see the notes after them.", "values": {"net_doping_per_cm3": [1e+18, 1e+19, 1e+20, 1e+21], "seebeck_coefficient_microvolt_per_K": {"300 K": [741, 542, 343, 140], "600 K": [778, 579, 380, 176], "900 K": [794, 595, 396, 192]}, "seebeck_coefficient_with_scattering_by_density_of_states_microvolt_per_K": {"300 K": [757, 559, 361, 162], "600 K": [812, 614, 416, 215], "900 K": [847, 648, 450, 250]}, "conductivity_over_relaxation_time_1e18_per_ohm_m_s": {"300 K": [0.0098, 0.098, 0.98, 9.7], "600 K": [0.0095, 0.095, 0.94, 9.3], "900 K": [0.009, 0.09, 0.9, 8.8]}, "fermi_level_below_the_valence_band_top_eV": {"300 K": [-0.17, -0.11, -0.05, 0.03], "600 K": [-0.38, -0.26, -0.14, 0.0], "900 K": [-0.59, -0.41, -0.23, -0.03]}, "conductivity_mass_in_electron_masses": {"300 K": [2.9, 2.9, 2.9, 2.9], "600 K": [3.0, 3.0, 3.0, 3.0], "900 K": [3.1, 3.1, 3.1, 3.2]}, "seebeck_mass_in_electron_masses": {"300 K": [6.8, 6.8, 6.7, 5.6], "600 K": [4.5, 4.5, 4.5, 3.9], "900 K": [3.4, 3.4, 3.4, 3.0]}, "highest_power_factor_over_relaxation_time_1e10_W_per_m_K2_s": {"300 K": 20, "600 K": 29, "900 K": 32}, "doping_at_that_power_factor_per_cm3": {"300 K": 7e+20, "600 K": 9e+20, "900 K": 1e+21}, "seebeck_coefficient_at_that_power_factor_microvolt_per_K": {"300 K": 178, "600 K": 187, "900 K": 192}, "gap_of_these_bands_eV": 2.51}, "structure": {"cell": {"a": 10.003}, "sites": [["Tl", "8c", 0.25, 0.25, 0.25], ["Te", "4a", 0, 0, 0], ["Cl", "24e", 0.2537, 0, 0]], "relaxed_in": "r²SCAN+rVV10", "starting_structure": "a measured one from the Crystallography Open Database"}, "ground_state": {"method": "r²SCAN+rVV10", "program": "dft", "energy_above_hull_meV_per_atom": 0, "magnetic_order": "none"}, "notes_on_the_results": {"notes": ["The bands have a gap of 2.51 eV, against a gap of 2.61 eV without spin–orbit coupling.", "Within 0.3 eV of their top, the valence bands have maxima at X (one valley). Valleys with a barrier of under 15 meV between them count as one.", "The highest power factor is sought among the dopings of 10¹⁷ to 10²¹ per cm³ that give the coefficient the carriers' own sign, and leave the Fermi level within 0.5 eV of the gap. At 900 K it is still rising at one of those limits."]}, "run_times": {"this_property": ["r²SCAN single point, 2 runs (9 atoms): 6 s (4×4×4 k-mesh) and 6 s (6×6×6 k-mesh) on 4 vCPUs (AMD EPYC).", "r²SCAN single point with band energies, 2 runs (9 atoms, 4×4×4 k-mesh): 6 s (bands at 6 k-points) and 8 s (bands at 20 k-points) on 4 vCPUs (AMD EPYC).", "r²SCAN+SOC single point with band energies, 2 runs (9 atoms, 4×4×4 k-mesh): 8 s (bands at 16 k-points) and 19 s (bands at 88 k-points) on 16 vCPUs (AMD EPYC).", "r²SCAN+SOC single point with band energies (9 atoms, 4×4×4 k-mesh, bands at 8 k-points): 16 s on 4 vCPUs (AMD EPYC).", "BoltzTraP2, band interpolation and Boltzmann transport (9 atoms, 6 bands, 72 irreducible k-points): 3 s on 4 vCPUs (Intel Xeon).", "BoltzTraP2, band interpolation and search for valleys (9 atoms, 6 bands, 72 irreducible k-points): 2 s on 4 vCPUs (Intel Xeon).", "Together these used 10 vCPU-minutes."]}}